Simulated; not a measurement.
{"formula": "Fr2RbF3", "space_group": "Immm", "property": "relaxed structure and formation energy", "method": {"name": "r²SCAN", "program": "dft", "known_error": "On oxides and halides in our tests, it missed measured formation enthalpies by 0.07 eV per atom and volumes by 1% on average."}, "notes": ["A learned potential took the relaxation's first steps, and DFT finished it. No distortion of lower symmetry was looked for, except any that an order of spins or orbitals brings, so the crystal may be unstable against one.", "The values with spin–orbit coupling rest on a further run, with no atom moved. All the others leave it out.", "The hull is built from a list of measured and predicted phases of these elements, in the same method. Most of those were relaxed by a learned potential and then loosely by DFT, which in a few left the potential's cell as it was.", "A label such as F1 counts that element's sites, in the structure's order.", "The formation energy is relative to bcc Fr (a calculated form, as the solid has never been made), bcc Rb and F₂ molecules.", "Our list of phases has no other structure of this formula, so none was compared.", "Nearly all the compounds of Fr from which the hull is built are copies of like elements' compounds, so a missing competing phase is likelier than usual.", "Francium has no stable isotope, so this crystal is radioactive.", "The gap of a halide in r²SCAN is typically 25 to 35% too narrow, by our tests.", "With spin–orbit coupling a gap in r²SCAN is usually too narrow, so it needn't be nearer the real one than the gap without."], "values": {"formation_energy_eV_per_atom": -2.785, "energy_above_hull_meV_per_atom": 12, "band_gap_eV": 5.38, "gap_is_direct": false, "least_direct_gap_eV": 5.4, "density_g_per_cm3": 6.04, "volume_Å3_per_atom": 26.98, "magnetic_order": "none", "formation_energy_with_spin_orbit_eV_per_atom": -2.788, "band_gap_with_spin_orbit_eV": 5.25, "least_direct_gap_with_spin_orbit_eV": 5.33, "dimensions_of_bonding": 3, "is_polar": false, "nearest_neighbours_Å": {"Rb–F": 2.85, "Fr–F": 3.01}, "neighbours": {"Fr": "6 F (4 at 3.01 and 2 at 3.15 Å) [FrF₆ octahedron, angles 84 to 93°]", "Rb": "6 F (4 at 2.85 and 2 at 3.00 Å) [RbF₆ octahedron, angles 84 to 96°]", "F1": "2 Rb at 3.00 Å and 4 Fr at 3.01 Å", "F2": "2 Rb at 2.85 Å and 4 Fr (2 at 3.01 and 2 at 3.15 Å)"}, "lowest_mixture_of_other_formulas": [{"formula": "FrF", "space_group": "Fm-3m", "share_of_atoms": 0.667, "formation_energy_eV_per_atom": -2.761, "structure_is_by_analogy": true}, {"formula": "RbF", "space_group": "Fm-3m", "share_of_atoms": 0.333, "formation_energy_eV_per_atom": -2.87, "structure_is_from": "the Materials Project"}], "energy_above_that_mixture_meV_per_atom": 12}, "structure": {"cell": {"a": 4.221, "b": 6.008, "c": 12.767}, "sites": [["Fr", "4i", 0, 0, 0.3324], ["Rb", "2a", 0, 0, 0], ["F", "2d", 0.5, 0, 0.5], ["F", "4j", 0.5, 0, 0.1497]], "relaxed_in": "r²SCAN", "before_relaxation": {"source": "a guess, made by putting other elements into another crystal's structure, with its cell estimated from like compounds, by learned potentials and a fit to DFT's volumes", "space_group": "Immm", "cell": {"a": 4.251, "b": 6.028, "c": 12.808}, "sites": [["Fr", "4i", 0, 0, 0.3329], ["Rb", "2a", 0, 0, 0], ["F", "2d", 0.5, 0, 0.5], ["F", "4j", 0.5, 0, 0.1543]]}}, "notes_on_the_results": {"notes": ["The relaxed crystal is itself among the listed phases, one built by analogy with a form of Cs₂RbF₃.", "No moments survive from a start with parallel spins.", "The band gap is indirect, from the zone-boundary point k = (0, 0, 1) to Γ. The least direct gap lies at Γ. Here k is in the reciprocal axes of the conventional cell."]}, "run_times": {"relaxation_and_ground_state": ["The learned potential PET-MAD, first guess at the structure, which DFT may not use (6 atoms): 10 s on 4 vCPUs (AMD EPYC).", "r²SCAN single point, 3 runs (6 atoms): from 7 s (48 k-points) to 18 s (72 k-points, spin-polarised) on 4 vCPUs (Intel Xeon), summing to 40 s.", "r²SCAN relaxation (6 atoms, 72 k-points, 6 steps): 34 s on 4 vCPUs (Intel Xeon).", "r²SCAN single point with band energies, 2 runs (6 atoms, 72 k-points): 9 s (bands at 8 k-points) and 19 s (bands at 79 k-points) on 4 vCPUs (Intel Xeon).", "r²SCAN+SOC single point with band energies (6 atoms, 48 k-points, bands at 10 k-points): 45 s on 4 vCPUs (Intel Xeon).", "r²SCAN+SOC single point with band energies (6 atoms, 48 k-points, with a search for the band edges over many further k-points): 65 s on 16 vCPUs (Intel Xeon).", "Together these used 28 vCPU-minutes."]}}